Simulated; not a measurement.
{"formula": "AgVICl6", "space_group": "P1", "property": "effective masses", "method": {"name": "r²SCAN+rVV10 without spin–orbit coupling or phonons, as the bare bands' conductivity masses, averaged over each edge's carriers at 300 K", "program": "The DFT code and BoltzTraP2 26.3.1"}, "notes": ["A carrier's mass is the harmonic mean over directions.", "The distance to the next band is the least at one k-point, among the states within 0.1 eV of the edge.", "A density-of-states mass is that of one band with both spins which would hold as many carriers.", "Spin–orbit coupling on its heavy atoms can change the masses markedly.", "The moments are held in their order, which a real crystal may have lost at 300 K. Another order, even of nearly the same energy, can halve or double a heavy mass.", "Values are capped at 50 mₑ. A heavier mass is only rough, and the interpolation's noise can make it far too light.", "Coordinates of k are in the reciprocal axes of the conventional cell.", "The remaining notes are on the crystal's structure and ground state.", "Without a U, the gap in r²SCAN+rVV10 of a compound with moments on an open d shell can be several times too narrow.", "r²SCAN+rVV10 can choose the wrong magnetic order, or give one to a crystal that really has none."], "caution": "Some of these results are doubtful; see the notes after them.", "structure": {"cell": {"a": 7.361, "b": 6.071, "c": 6.383, "alpha": 60.57, "beta": 77.38, "gamma": 82.44}, "sites": [["Ag", "1a", 0, 0, 0], ["V", "1a", 0.7173, -0.0547, 0.6195], ["I", "1a", 0.2787, 0.3435, 0.8815], ["Cl", "1a", 0.1433, 0.5488, 0.1388], ["Cl", "1a", 0.0198, -0.1225, 0.5101], ["Cl", "1a", 0.4103, 0.1185, 0.6072], ["Cl", "1a", 0.6611, 0.6153, 0.964], ["Cl", "1a", 0.6653, -0.0837, 0.3002], ["Cl", "1a", 0.789, 0.2659, 0.6586]], "relaxed_in": "r²SCAN+rVV10", "starting_structure": "a calculated one from the Alexandria database"}, "values": {"electron_mass_mₑ": 12, "electron_masses_by_direction_mₑ": {"at 18° from [11−1]": 7.0, "at 22° from [1−11]": 10, "at 6° from [011]": "over 50"}, "electron_density_of_states_mass_mₑ": 5.6, "effective_density_of_conduction_states_at_300_K_per_cm3": 3.3e+20, "conduction_bottom_at": "zone-boundary point k = (0.5, 0.5, 0)", "distance_to_the_next_conduction_band_of_its_spin_eV": 0.29, "distance_to_the_conduction_bottom_of_the_other_spin_eV": 0.73, "hole_mass_mₑ": 4.1, "hole_masses_by_direction_mₑ": {"at 11° from [1−1−1]": 1.9, "at 13° from [101]": 6.4, "at 18° from the normal to the ac plane": 18}, "hole_density_of_states_mass_mₑ": 3.4, "effective_density_of_valence_states_at_300_K_per_cm3": 1.6e+20, "valence_top_at": "zone-boundary point k = (0, 0.5, 0.5)", "distance_to_the_next_valence_band_of_its_spin_eV": 0.22, "distance_to_the_valence_top_of_the_other_spin_eV": 0.22}, "ground_state": {"method": "r²SCAN+rVV10", "program": "dft", "energy_above_hull_meV_per_atom": 39, "magnetic_order": "ferromagnetic", "kind_of_order_is_decided_in_this_method": false}, "notes_on_the_results": {"notes": ["Electrons, whose edge lies at the zone-boundary point k = (0.5, 0.5, 0): 7.00 mₑ at 18° from [11−1], 10.4 at 22° from [1−11] and 50 at 6° from [011], with a harmonic mean of 11.6. Their density-of-states mass, that of one band with both spins which would hold as many carriers as all their valleys do, is 5.55 mₑ. At the edge's own wavevector, the next band of its spin lies 0.50 eV higher. Among the states within 0.1 eV of the edge, that vertical distance falls to about 0.29 eV. The other spin's edge lies about 0.73 eV higher.", "The gap of these bands, 0.66 eV, is well under HSE06's, 1.86, but HSE06 can overstate the gaps of such compounds, so either may be the nearer.", "The remaining notes are on the crystal's structure and ground state.", "The crystal's relaxation moved far from the starting structure.", "The crystal's strongest bonds, judged by their lengths, formed layers before its relaxation, and now form a three-dimensional network.", "The magnetic order is undecided, since the lowest states are too close to rank with confidence.", "The gap depends on the order: in r²SCAN+rVV10 and on the same k-points, another state, with opposed spins and no net moment, has a gap that is 0.07 eV wider."], "on_the_method": {"known_error": "We have no test on magnets or on bands as narrow as its electrons' and holes', whose masses depend strongly on the functional, and whose real carriers often hop as small polarons."}}, "run_times": {"this_property": ["r²SCAN+rVV10 single point with band energies, 5 runs (9 atoms, 180 k-points, spin-polarised): from 45 s (bands at 84 k-points) to 90 s (bands at 320 k-points) on 16 vCPUs (Intel Xeon), summing to 4.9 min.", "BoltzTraP2, band interpolation and Boltzmann transport (9 atoms, 7 bands, 459 irreducible k-points): 13 s on 4 vCPUs (Intel Xeon).", "Together these used 80 vCPU-minutes."]}}